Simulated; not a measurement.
{"formula": "Mn(CO3)(O2)", "space_group": "P1", "property": "orbital make-up of the electronic states", "method": {"name": "r²SCAN+U+rVV10 (U = 1.7 eV on Mn), with Löwdin's projections of the states", "program": "our DFT code", "known_error": "In our tests on eleven compounds of Cr to Ni, VASP's U, which acts on other orbitals than our DFT code's, gave the d states 1 to 9 points more of the valence edge, in one made the lowest empty state another band's, and moved the d states' centre up by up to 0.4 eV and the anion's p down by up to 0.6 in the five where those were compared, while another choice of orbitals often changes a share by 10 to 60% of itself."}, "notes": ["Our DFT code projects the states on free atoms' orbitals, made orthogonal by Löwdin's method, and our own script averages over energy, so counts and shares are approximate.", "A shell's centre is the mean energy of the middle 80% of its filled states, over all its element's atoms, and its marks are the means around their 10% and 90% points. Its count includes its share of the bonds, so a formally empty shell has one too.", "What a shell has below the lowest energy that is counted, as in the 2s bands of N, O and F, is left out, so its count can be short.", "Energies are from the valence-band top, and states are counted down to −12 eV. A shell may have gaps between its marks, so its centre is a mean and needn't be a level. Weight in a distant band can pull a mark far out, and the centre too.", "The U lowers the filled states of the shell that it acts on and raises the empty ones, so these figures depend on its size.", "The shares of the highest filled and the lowest empty state are means over any states that are degenerate with them. Those within 0.3 eV can differ, since a flatter band nearby can outweigh that state.", "The rest of the states lies in shells that aren't named, such as most elements' outer s, or in no orbital, as between the atoms. Most metals' empty p shells aren't projected on, so their neighbours' counts and shares take in part of that weight.", "The remaining notes are on the crystal's structure and ground state.", "In our tests on oxides, the gap in r²SCAN with a U missed measured ones by 0.5 eV on average, and was about as often too wide as too narrow.", "r²SCAN+U+rVV10 can choose the wrong magnetic order, or give one to a crystal that really has none."], "caution": "The crystal's structure or ground state is in some doubt; see the notes after the results.", "structure": {"cell": {"a": 3.33, "b": 4.645, "c": 5.649, "alpha": 79.46, "beta": 98.73, "gamma": 92.14}, "sites": [["Mn", "1a", 0, 0, 0], ["C", "1a", 0.5703, 0.5589, 0.9244], ["O", "1a", 0.1242, 0.0443, 0.3727], ["O", "1a", 0.0043, 0.2453, 0.4553], ["O", "1a", 0.4701, 0.6811, 0.0958], ["O", "1a", 0.4979, 0.2808, 0.928], ["O", "1a", 0.7647, 0.7059, 0.7669]], "relaxed_in": "r²SCAN+U+rVV10 (U = 1.7 eV on Mn)", "starting_structure": "a calculated one from the Alexandria database"}, "values": {"filled_shells": {"Mn 3d": {"electrons_per_atom": 5.1, "centre_eV": -2.88, "lower_mark_eV": -5.5, "upper_mark_eV": -0.9}, "C 2p": {"electrons_per_atom": 1.4, "centre_eV": -7.01, "lower_mark_eV": -8.1, "upper_mark_eV": -5.0}, "O 2p": {"electrons_per_atom": 4.4, "centre_eV": -4.87, "lower_mark_eV": -8.7, "upper_mark_eV": -1.4}}, "shares_within_0.3_eV_of_the_valence_band_top_percent": {"O 2p": 61, "Mn 3d": 35, "C 2p": 1, "the rest": 2}, "shares_within_0.3_eV_of_the_conduction_band_bottom_percent": {"O 2p": 90, "Mn 3d": 7, "the rest": 2}, "shares_of_the_highest_filled_state_percent": {"O 2p": 53, "Mn 3d": 45, "the rest": 2}, "shares_of_the_lowest_empty_state_percent": {"O 2p": 91, "Mn 3d": 5, "C 2p": 1, "the rest": 3}, "other_spins_edge_below_the_valence_band_top_eV": 1.07, "other_spins_edge_above_the_conduction_band_bottom_eV": 2.94, "top_and_bottom_have_opposite_spins": false}, "ground_state": {"method": "r²SCAN+U+rVV10", "program": "our DFT code", "energy_above_hull_meV_per_atom": 194, "magnetic_order": "ferrimagnetic"}, "notes_on_the_results": {"notes": ["The remaining notes are on the crystal's structure and ground state.", "The crystal's relaxation moved far from the starting structure.", "The crystal holds O₂ or O₃ units that are hardly reduced. They gain from oxygen's fitted energy without having reacted, so it looks more stable than it is."]}, "run_times": {"this_property": ["Our DFT code, r²SCAN+U+rVV10 single point with density of states (7 atoms, 240 k-points, 2,040-point k-mesh for the density of states, spin-polarised): 8.5 min on 4 vCPUs (Intel Xeon)."]}}